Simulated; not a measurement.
{"formula": "SrHg3", "space_group": "P6_3/mmc", "property": "surface energy and work function", "of": {"face": "(1 0 -1 0)", "termination": "2 Hg, with Hg at 0.94 Å beneath it as cut"}, "method": {"name": "r²SCAN on a slab", "program": "dft", "known_error": "In our r²SCAN tests, work functions were 0.2 eV too low on average and up to 0.7 (37 faces of 16 crystals), and five elements' mean surface energies within 21% of measurement; compounds' are untested."}, "notes": ["The surface stress is rough: in our test on one face of a metal, it went from 0.8 to 1.9 N/m with the mesh and the thickness.", "The cut breaks 22.3 Hg–Hg (3.18 to 3.25 Å) and 11.1 Sr–Hg (3.51 Å) bonds per nm², for the two new faces together.", "The slab is bare and stoichiometric. A learned potential (PET-OMat) chose its cut and starting positions, from which r²SCAN relaxed it. A reconstruction may have been missed, and no other thickness was tried.", "The values leave out spin–orbit coupling."], "structure": {"cell": {"a": 7.013, "c": 5.124}, "sites": [["Sr", "2c", "1/3", "2/3", 0.25], ["Hg", "6h", 0.8453, 0.6906, 0.25]], "relaxed_in": "r²SCAN", "starting_structure": "a calculated one from the Materials Project", "slab": {"atoms": 24, "thickness_A": 18.2, "surface_cell": {"a": 5.12, "b": 7.01, "gamma": 90.0}}}, "values": {"surface_energy_J_per_m2": 0.49, "work_function_eV": 3.59, "tensile_surface_stress_averaged_over_directions_N_per_m": 0.5, "outer_atoms_move_out_from_slab_middle_A": {"Hg": -0.03}}, "ground_state": {"method": "r²SCAN", "program": "dft", "energy_above_hull_meV_per_atom": 0, "magnetic_order": "none"}, "notes_on_the_results": {"notes": ["Another cut of this face gives 0.5 J/m²."]}, "run_times": {"this_property": ["The learned potential PET-OMat, first guess at the structure, which DFT may not use (8 atoms): 8 s on 4 vCPUs (AMD EPYC).", "The learned potential PET-OMat, screening and relaxations of candidate slabs, 3 runs (at most 112 atoms): from 19 s (1 face) to 2.3 min (12 faces) on 16 vCPUs (Intel Xeon), summing to 3.0 min.", "r²SCAN relaxation in a fixed cell, 5 runs (24 atoms, cell with vacuum): from 19 s (36 k-points, 4 steps) to 59 s (36 k-points, 6 steps) on 16 vCPUs (AMD EPYC), summing to 3.6 min.", "r²SCAN single point, 5 runs (24 atoms, cell with vacuum): from 15 s to 40 s (both of those: 64 k-points) on 16 vCPUs (AMD EPYC), summing to 2.7 min.", "r²SCAN single point, 3 runs (8 atoms): from 18 s (832 k-points) to 65 s (1,088 k-points) on 4 vCPUs (AMD EPYC), summing to 2.4 min.", "Together these used 2.7 vCPU-hours.", "These runs were for 5 cuts of its faces together."]}}